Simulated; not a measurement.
{"formula": "Bi7O5F11", "space_group": "C2", "property": "relaxed structure and ground state", "method": {"name": "revPBE", "program": "dft", "in_general": "The crystal is relaxed with density functional theory in a plane-wave PAW code, using revPBE, a GGA functional, with spin. DFT starts from a learned potential's guess (PET-MAD or PET-OMat) where that lies near the starting structure, and from the starting structure too where the guess goes far. A few collinear magnetic orders are tried wherever a moment survives, and the relaxation keeps the starting symmetry unless such an order lowers it. All this is at 0 K, for perfectly ordered crystals, without zero-point energy, spin–orbit coupling, a Hubbard U or long-range dispersion forces.", "caveats": ["Spin–orbit coupling, which is left out, may narrow this gap. In our tests on 266 insulators with bismuth, pooled over methods from PBE and r²SCAN to hybrids and G₀W₀, it took 0.45 eV off the gap in the median, and up to 1.7."]}, "values": {"volume_Å3_per_atom": 16.44, "density_g_per_cm3": 7.69, "formation_energy_eV_per_atom": -1.909, "band_gap_eV": 3.96, "least_direct_gap_eV": 3.96, "magnetic_order": "none"}, "structure": {"cell": {"a": 13.821, "b": 5.83, "c": 9.441, "beta": 96.16}, "sites": [["Bi", "2a", 0, 0, 0], ["Bi", "4c", 0.0654, 0.6159, 0.7184], ["Bi", "4c", 0.1252, 0.01, 0.4271], ["Bi", "4c", 0.1935, 0.6128, 0.1374], ["O", "2b", 0, 0.8025, 0.5], ["O", "4c", 0.057, 0.8364, 0.2257], ["O", "4c", 0.1051, 0.74, 0.9507], ["F", "2b", 0, 0.285, 0.5], ["F", "4c", 0.0561, 0.3569, 0.2105], ["F", "4c", 0.1477, 0.9562, 0.6907], ["F", "4c", 0.1828, 0.2528, 0.9845], ["F", "4c", 0.1915, 0.6668, 0.4631], ["F", "4c", 0.2474, 0.9533, 0.248]], "relaxed_in": "revPBE", "starting_structure": "a measured one from the Crystallography Open Database", "before_relaxation": {"space_group": "C2", "cell": {"a": 13.524, "b": 5.529, "c": 9.189, "beta": 96.17}, "sites": [["Bi", "2a", 0, 0, 0], ["Bi", "4c", 0.0689, 0.6034, 0.7129], ["Bi", "4c", 0.1258, 0.0182, 0.4208], ["Bi", "4c", 0.1939, 0.5904, 0.1396], ["O", "2b", 0, 0.7394, 0.5], ["O", "4c", 0.076, 0.8084, 0.23], ["O", "4c", 0.101, 0.7234, 0.958], ["F", "2b", 0, 0.3204, 0.5], ["F", "4c", 0.053, 0.3134, 0.215], ["F", "4c", 0.141, 0.9934, 0.703], ["F", "4c", 0.181, 0.2354, 0.983], ["F", "4c", 0.195, 0.6744, 0.446], ["F", "4c", 0.245, 0.9864, 0.233]]}}, "measured": ["Measured at 293 K: a = 13.524 Å, b = 5.529 Å, c = 9.189 Å and β = 96.17° (European Journal of Solid State and Inorganic Chemistry 31, 943, 1994; COD 6000685). The relaxed volume is 10.7% larger. In the measured cell, the relaxed fractional coordinates put the farthest atom 0.32 Å from its measured place. One F atom's nearest neighbours in the measured crystal include O at 2.32 Å, and in the relaxed one those two lie 3.02 Å apart."], "notes_on_the_results": {"notes": ["Relaxed Bi₇O₅F₁₁: space group C2, 23 atoms in the primitive cell, 16.44 Å³ per atom, 7.69 g/cm³", "Neighbours: Bi1 has 4 O (2 at 2.18 and 2 at 2.39 Å) and 4 F (2 at 2.92 and 2 at 2.94 Å). Bi2 has 3 O (1 at 2.23, 1 at 2.32 and 1 at 2.42 Å) and 4 F (2 at 2.32 to 2.41 and 2 at 2.74 to 2.90 Å) [1 more F at 3.14 Å]. Bi3 has 5 F (1 at 2.21 and 4 at 2.49 to 2.79 Å) and 2 O at 2.27 and 2.28 Å [1 more F at 2.96 Å]. Bi4 has 2 O at 2.16 and 2.51 Å and 5 F at 2.31 to 2.74 Å [1 more F at 3.09 Å]. O1 and O2 have 4 Bi at 2.23 to 2.51 Å. O3 has 3 Bi (1 at 2.16, 1 at 2.18 and 1 at 2.32 Å). F1 and F2 have 4 Bi (2 at 2.41 to 2.57 and 2 at 2.90 to 2.96 Å, the nearest two 101 to 106° apart). F3 and F6 have 3 Bi at 2.32 to 2.74 Å. F4 has 3 Bi (1 at 2.31, 1 at 2.54 and 1 at 2.94 Å, the nearest two 125° apart). F5 has 2 Bi at 2.21 and 2.79 Å (134° apart). The shortest Bi–Bi distance is 3.63 Å.", "DFT ends in this structure both from the starting structure and from a learned potential's guess.", "Formation energy: −1.909 eV per atom, from rhombohedral Bi (space group R-3m), O₂ molecules and F₂ molecules.", "Magnetism: no moments survive from a start with parallel spins.", "Band gap (revPBE): 3.96 eV, direct, at the zone-boundary point k = (0, 0, 0.5). The valence bands are as high at the zone-boundary point k = (1, 0, 0), to within 0.01 eV. Spin–orbit coupling, which is left out, may narrow this gap. In our tests on 266 insulators with bismuth, pooled over methods from PBE and r²SCAN to hybrids and G₀W₀, it took 0.45 eV off the gap in the median, and up to 1.7. Here k is in the reciprocal axes of the conventional cell."]}, "run_times": {"this_calculation": ["The learned potential PET-MAD, first guess at the structure, which DFT may not use (23 atoms): 12 s on 4 vCPUs (AMD EPYC).", "revPBE single point, 2 runs (23 atoms, 30 k-points, spin-polarised): 17 s each on 4 vCPUs (AMD EPYC).", "revPBE relaxation, 2 runs (23 atoms): 10 s (30 k-points, 9 steps) and 28 s (108 k-points, 2 steps) on 16 vCPUs.", "revPBE relaxation, 2 runs (23 atoms, 24 k-points): 20 s (4 steps) and 44 s (10 steps) on 4 vCPUs (AMD EPYC).", "revPBE single point with band energies, 2 runs (23 atoms, 24 k-points): 9 s (bands at 42 k-points) and 34 s (bands at 78 k-points) on 16 vCPUs.", "Together these used 29 vCPU-minutes."]}}